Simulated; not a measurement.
{"formula": "ZnGa2O4", "space_group": "Fd-3m", "property": "the optical frequencies, with the atoms that move in each", "method": {"name": "lattice dynamics at Γ, starting from the crystal as relaxed in RPBE", "program": "our DFT code", "run_in": "RPBE", "as_run": ["Our DFT code calculated the vibrations at Γ by perturbation theory in RPBE, for the relaxed crystal."], "in_general": "The harmonic frequencies at the zone centre of the primitive cell are calculated in the ground state's own method and magnetic order, for a metal or an insulator. They leave out the longitudinal shift, anharmonicity and the rest of the zone, so they can't show that a crystal is stable. Against 15 or more crystals' measurements, r²SCAN's and HSE06's highest frequency was typically 2 or 3% off, more if soft. Our DFT code gives the force constants, or VASP the forces on displaced atoms, from which our own scripts take them. The scripts impose the crystal's symmetry and the acoustic sum rule, and find the modes."}, "notes": ["Our DFT code calculated the vibrations at Γ by perturbation theory in RPBE, for the relaxed crystal."], "structure": {"origin_choice": 2, "cell": {"a": 8.528}, "sites": [["Zn", "8a", 0.125, 0.125, 0.125], ["Ga", "16d", 0.5, 0.5, 0.5], ["O", "32e", 0.2618, 0.2618, 0.2618]], "relaxed_in": "RPBE", "starting_structure": "a calculated one from the Materials Project"}, "values": {"lowest_optical_vibration_at_Γ_in_cm⁻¹": 122, "highest_vibration_at_Γ_without_the_longitudinal_shift_in_cm⁻¹": 642}, "notes_on_the_results": {"notes": ["Optical vibrations at Γ in cm⁻¹, each with the element that has the largest share of its kinetic energy: 122 (×3, 95% Ga), 158 (×3, 55% Zn), 169 (×3, 96% Zn), 193 (×2, 100% Ga), 295 (×3, 100% O), 298 (×3, 64% Ga), 330 (×2, 100% O), 357 (×3, 60% O), 371 (100% Ga), 377 (×3, 95% O), 411 (×3, 96% O), 498 (×3, 91% O), 504 (×2, 100% O), 549 (×3, 100% O), 629 (100% O), 642 (100% O). In a polar crystal these are the transverse frequencies.", "Each element's frequency in cm⁻¹, if one of its atoms moved in every primitive cell, all in step, with the other atoms held, as a root mean square over sites and directions: Zn 186, Ga 238 and O 436. The root mean square of all the frequencies at Γ, with the three acoustic ones as zero, is 360 cm⁻¹."]}, "run_times": {"this_calculation": ["Our DFT code, RPBE DFPT Γ-point phonons with their ground state (14 atoms, 5×5×5 k-mesh): 26 s on 16 vCPUs (Intel Xeon)."]}}